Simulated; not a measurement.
{"formula": "Ag3FeF7", "space_group": "Cmmm", "property": "phonon spectrum", "method": {"name": "harmonic phonons by finite displacements in r²SCAN+U", "program": "Our DFT code for the forces and phonopy 4.13 for the interpolation, with our own scripts for the force constants and sums", "known_error": "In our tests of r²SCAN, 11 of 136 crystals with a measured structure had an imaginary mode, and in 7 crystals whose lowest mode was at 20i to 73i cm⁻¹, VASP's lay within 9 cm⁻¹ of it."}, "notes": ["The force constants are from frozen waves at 6 distinct wavevectors, on a superlattice that is at least 7 Å across.", "Its magnetic state has less symmetry than its space group, as has any distortion that comes with it, which can split modes, and where it makes two kinds of one named point, the softer is listed.", "The electrons are smeared by 0.15 eV, which weakens any anomaly that comes from the Fermi surface.", "The zone's boundary is listed only where a wave doubles the cell.", "r²SCAN can invent an imaginary mode in a magnetic metal: in our test it gave a stable ferromagnet (hcp Co) a large one, in two programs.", "The k-points can move a metal's low modes far: in our tests a denser mesh raised one by half in one metal, and made a large imaginary one real in another.", "The dispersion's lines are in the reciprocal axes of the conventional cell, and run from Γ up to the wave that doubles the primitive cell. A point with * is interpolated, which is least sure for the lowest branches, and can make a real mode imaginary. On a superlattice under 10 Å across, a low mode with * can be off by half or more, as one was in our test of HfVGe. The moments make some equivalent directions unlike. Each line is only one of those, and its indices don't say which.", "A negative frequency is an imaginary one.", "Wavevectors q are in the reciprocal axes of the conventional cell. After ≡ comes the shortest equivalent one.", "The remaining notes are on the crystal's structure and ground state.", "r²SCAN+U can choose the wrong magnetic order, or give one to a crystal that really has none."], "caution": "Some of these results are doubtful; see the notes after them.", "values": {"has_imaginary_modes": true, "most_imaginary_frequency_cm-1": -53, "most_imaginary_at": "q = (0, 0, 1/2)", "highest_frequency_cm-1": 578, "optical_frequencies_at_gamma_cm-1": [-38, 48, 59, 68, 69, 71, 78, 88, 98, 116, 134, 151, 152, 159, 169, 178, 192, 193, 234, 242, 245, 247, 260, 273, 372, 377, 453, 463, 500, 510], "frequencies_at_zone_boundary_cm-1": {"q = (0, 0, 1/2)": [-53, 27, 33, 50, 62, 62, 70, 84, 98, 110, 111, 117, 128, 130, 149, 153, 159, 202, 211, 217, 229, 230, 235, 236, 274, 276, 360, 373, 399, 424, 430, 438, 578], "q = (1/2, 1/2, 1/2)": [30, 49, 52, 59, 62, 63, 66, 66, 95, 98, 111, 121, 131, 143, 149, 163, 179, 207, 211, 214, 230, 232, 259, 260, 278, 320, 322, 359, 361, 417, 433, 485, 576], "q = (1/2, 1/2, 0)": [34, 38, 45, 48, 60, 74, 74, 79, 81, 89, 100, 102, 111, 112, 141, 158, 158, 177, 179, 186, 204, 232, 240, 252, 254, 278, 322, 323, 372, 455, 470, 495, 510], "q = (1, 0, 0) ≡ (0, 1, 0)": [34, 40, 47, 63, 63, 64, 74, 76, 79, 84, 100, 102, 106, 123, 126, 139, 151, 156, 175, 195, 200, 225, 244, 252, 253, 269, 270, 357, 375, 464, 471, 489, 510], "q = (1, 0, 1/2)": [35, 41, 43, 52, 57, 58, 74, 87, 92, 96, 99, 102, 121, 123, 141, 157, 171, 188, 217, 221, 234, 240, 258, 264, 264, 269, 336, 363, 371, 388, 481, 488, 574]}, "dispersion_cm-1": {"(ζ, 0, 0)": {"ζ = 0": [-38, 0, 0, 0, 48, 59, 68, 69, 71, 78, 88, 98, 116, 134, 151, 152, 159, 169, 178, 192, 193, 234, 242, 245, 247, 260, 273, 372, 377, 453, 463, 500, 510], "ζ = 1/2*": [32, 35, 51, 54, 58, 62, 73, 80, 84, 98, 101, 107, 107, 110, 141, 155, 160, 166, 188, 192, 201, 233, 244, 244, 257, 278, 320, 325, 372, 457, 467, 495, 510], "ζ = 1": [34, 40, 47, 63, 63, 64, 74, 76, 79, 84, 100, 102, 106, 123, 126, 139, 151, 156, 175, 195, 200, 225, 244, 252, 253, 269, 270, 357, 375, 464, 471, 489, 510]}, "(0, ζ, 0)": {"ζ = 0": [-38, 0, 0, 0, 48, 59, 68, 69, 71, 78, 88, 98, 116, 134, 151, 152, 159, 169, 178, 192, 193, 234, 242, 245, 247, 260, 273, 372, 377, 453, 463, 500, 510], "ζ = 1/2*": [23, 24, 34, 35, 58, 59, 62, 70, 85, 92, 95, 95, 113, 117, 139, 143, 157, 168, 185, 191, 192, 230, 244, 244, 256, 262, 271, 364, 376, 457, 467, 496, 510], "ζ = 1": [34, 40, 47, 63, 63, 64, 74, 76, 79, 84, 100, 102, 106, 123, 126, 139, 151, 156, 175, 195, 200, 225, 244, 252, 253, 269, 270, 357, 375, 464, 471, 489, 510]}, "(0, 0, ζ)": {"ζ = 0": [-38, 0, 0, 0, 48, 59, 68, 69, 71, 78, 88, 98, 116, 134, 151, 152, 159, 169, 178, 192, 193, 234, 242, 245, 247, 260, 273, 372, 377, 453, 463, 500, 510], "ζ = 1/4*": [-46, 32, 33, 46, 54, 56, 66, 73, 83, 88, 99, 102, 119, 130, 141, 163, 170, 186, 202, 209, 229, 239, 241, 252, 254, 259, 292, 372, 386, 441, 452, 455, 555], "ζ = 1/2": [-53, 27, 33, 50, 62, 62, 70, 84, 98, 110, 111, 117, 128, 130, 149, 153, 159, 202, 211, 217, 229, 230, 235, 236, 274, 276, 360, 373, 399, 424, 430, 438, 578]}}, "density_of_states": {"bin_width_cm-1": 40, "percent_of_modes": [6, 17, 13, 11, 9, 10, 11, 2, 3, 4, 2, 6, 2, 1, 1], "percent_imaginary": 0.8}, "mean_frequency_cm-1": null, "zero_point_energy_meV_per_atom": null, "vibrational_entropy_J_per_K_mol_atoms": null, "isochoric_heat_capacity_J_per_K_mol_atoms": null}, "structure": {"cell": {"a": 7.46, "b": 10.677, "c": 3.904}, "sites": [["Ag", "2a", 0, 0, 0], ["Ag", "4f", 0.25, 0.25, 0.5], ["Fe", "2b", 0.5, 0, 0], ["F", "2c", 0.5, 0, 0.5], ["F", "4j", 0, 0.1453, 0.5], ["F", "8p", 0.1854, 0.3747, 0]], "relaxed_in": "r²SCAN+U (U = 2.5 eV on Fe)", "starting_structure": "a guess, made by putting other elements into another crystal's structure, and relaxing or resizing it with learned potentials"}, "ground_state": {"method": "r²SCAN+U", "program": "our DFT code", "energy_above_hull_meV_per_atom": 2, "magnetic_order": "antiferromagnetic"}, "notes_on_the_results": {"notes": ["The imaginary modes weren't calculated again with more k-points, although too few can make one where the bands are steep.", "There are imaginary modes at 2 of the 6 wavevectors that were calculated. The lowest calculated mode is 53i cm⁻¹ at q = (0, 0, 1/2). It has 57% of its kinetic energy on Ag and 43% on F. F moves furthest. So the crystal, as calculated, would distort at 0 K, unless zero-point motion prevents it. Heat can make such a structure stable, which harmonic phonons can't show.", "The sums over the modes don't count as values, since they need every mode to be real. With every imaginary mode, which is 0.8% of all, taken as a real one of the same size, the sums over the zone give a mean frequency of 199 cm⁻¹, a zero-point energy of 37.0 meV per atom, and at 298 K an entropy of 34.4 and a heat capacity of 22.5 J/(K·mol of atoms). The lowest gap in the spectrum runs from 500 to 510 cm⁻¹.", "It's calculated as a metal, without LO–TO splitting, so if the real crystal has a gap, the top of each band of modes may be too low.", "The forces are those of its calculated antiferromagnetic order at 0 K.", "The remaining notes are on the crystal's structure and ground state.", "In its magnetic order, a distortion strains the crystal by up to 1.3% and shifts atoms by up to 0.06 Å, which is averaged out in the structure that is given.", "The crystal comes out as a metal with its U, which suits insulators: a U favours moments, and an order of charges or orbitals that would open a gap can be missed."]}, "run_times": {"this_property": ["Our DFT code, r²SCAN+U single point, 98 runs (spin-polarised): from 58 s (22 atoms, 192 k-points) to 6.7 min (44 atoms, 96 k-points) on 16 vCPUs, summing to 3.2 h.", "phonopy, phonon spectrum and thermal properties from given force constants (11 atoms): 2 s on 4 vCPUs (AMD EPYC).", "phonopy, phonon density of states from given force constants (11 atoms): 2 s on 4 vCPUs (AMD EPYC).", "phonopy, phonon dispersion from given force constants (11 atoms): 2 s on 4 vCPUs (AMD EPYC).", "Together these used 51 vCPU-hours."]}}